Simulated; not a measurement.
{"formula": "Rb6CdO4", "space_group": "P6_3mc", "property": "orbital make-up of the electronic states", "method": {"name": "r²SCAN, with Löwdin's projections of the states", "program": "our DFT code", "known_error": "In our tests on 61 crystals, our DFT code and VASP agreed within 0.05 eV on a centre and 1 point on a share nine times in ten, but another choice of orbitals often changes a share by 10 to 60% of itself, and typically moves a centre by 0.1 eV, or by 0.3 for an early metal's d and 0.7 for a metal's p."}, "notes": ["Our DFT code projects the states on free atoms' orbitals, made orthogonal by Löwdin's method, and our own script averages over energy, so counts and shares are approximate.", "A shell's centre is the mean energy of the middle 80% of its filled states, over all its element's atoms, and its marks are the means around their 10% and 90% points. Its count includes its share of the bonds, so a formally empty shell has one too.", "What a shell has below the lowest energy that is counted, as in the 2s bands of N, O and F, is left out, so its count can be short.", "In our tests against measurement (in arXiv:1505.05245 and arXiv:2007.11150), r²SCAN put the d states of Zn and Cd 1.6 to 3.2 eV too high.", "Energies are from the valence-band top, and states are counted down to −12 eV, or −17 for Rb 4p and Cd 4d. A shell may have gaps between its marks, so its centre is a mean and needn't be a level. Weight in a distant band can pull a mark far out, and the centre too.", "The shares of the highest filled and the lowest empty state are means over any states that are degenerate with them. Those within 0.3 eV can differ, since a flatter band nearby can outweigh that state.", "These states are calculated without spin–orbit coupling, which would split Rb 4p.", "The remaining notes are on the crystal's structure and ground state.", "The gap of an oxide of Zn, Cd, In or tetravalent Sn in r²SCAN is often half the real one."], "caution": "Some of these results are doubtful; see the notes after them.", "values": {"filled_shells": {"Rb 4p": {"electrons_per_atom": 6.0, "centre_eV": -10.83, "lower_mark_eV": -11.5, "upper_mark_eV": -10.3}, "Cd 4d": {"electrons_per_atom": 10.0, "centre_eV": -6.52, "lower_mark_eV": -6.6, "upper_mark_eV": -6.2}, "O 2p": {"electrons_per_atom": 5.4, "centre_eV": -0.49, "lower_mark_eV": -1.6, "upper_mark_eV": -0.1}}, "shares_within_0.3_eV_of_the_valence_band_top_percent": {"O 2p": 91, "Cd 4d": 2, "the rest": 7}, "shares_within_0.3_eV_of_the_conduction_band_bottom_percent": {"O 2p": 6, "the rest": 94}, "shares_of_the_highest_filled_state_percent": {"O 2p": 92, "Cd 4d": 3, "the rest": 6}, "shares_of_the_lowest_empty_state_percent": {"O 2p": 2, "the rest": 98}}, "structure": {"cell": {"a": 9.082, "c": 6.921}, "sites": [["Rb", "6c", 0.1435, 0.8565, 0], ["Rb", "6c", 0.4625, 0.5375, 0.3312], ["Cd", "2b", "1/3", "2/3", 0.7235], ["O", "2b", "1/3", "2/3", 0.0437], ["O", "6c", 0.1968, 0.8032, 0.6169]], "relaxed_in": "r²SCAN", "starting_structure": "a calculated one from the Materials Project"}, "ground_state": {"method": "r²SCAN", "program": "our DFT code", "energy_above_hull_meV_per_atom": 0, "magnetic_order": "none"}, "notes_on_the_results": {"notes": ["The highest energy at which Rb 4p holds most of the states is −10.03 eV, and the next band begins 3.45 eV above that.", "The rest of the states lies in shells that aren't named, such as most elements' outer s, or in no orbital, as between the atoms. At the conduction-band bottom it is so large that the named shells are a poor description. Most metals' empty p shells aren't projected on, so their neighbours' counts and shares take in part of that weight."]}, "run_times": {"this_property": ["Our DFT code, r²SCAN single point with density of states (22 atoms, 4×4×4 k-mesh, 392-point k-mesh for the density of states): 28 s on 16 vCPUs (AMD EPYC)."]}}